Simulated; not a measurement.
{"formula": "NaBr", "space_group": "Fm-3m", "property": "the optical frequencies, with the atoms that move in each", "method": {"name": "lattice dynamics at Γ, starting from the crystal as relaxed in vdW-DF3-opt2", "program": "VASP 6.6.1", "run_in": "vdW-DF3-opt2", "as_run": ["VASP calculated the vibrations at Γ from displacements in vdW-DF3-opt2, for the relaxed crystal."], "in_general": "The harmonic frequencies at the zone centre of the primitive cell are calculated in the ground state's own method and magnetic order, for a metal or an insulator. They leave out the longitudinal shift, anharmonicity and the rest of the zone, so they can't show that a crystal is stable. Against 15 or more crystals' measurements, r²SCAN's and HSE06's highest frequency was typically 2 or 3% off, more if soft. Our DFT code gives the force constants, or VASP the forces on displaced atoms, from which our own scripts take them. The scripts impose the crystal's symmetry and the acoustic sum rule, and find the modes."}, "notes": ["VASP calculated the vibrations at Γ from displacements in vdW-DF3-opt2, for the relaxed crystal."], "structure": {"cell": {"a": 5.921}, "sites": [["Na", "4a", 0, 0, 0], ["Br", "4b", 0.5, 0.5, 0.5]], "relaxed_in": "vdW-DF3-opt2", "starting_structure": "a measured one from the Crystallography Open Database"}, "values": {"lowest_optical_vibration_at_Γ_in_cm⁻¹": 143, "highest_vibration_at_Γ_without_the_longitudinal_shift_in_cm⁻¹": 143}, "notes_on_the_results": {"notes": ["Optical vibrations at Γ in cm⁻¹: 143 (×3). Its kinetic energy is 78% Na and 22% Br. In a polar crystal these are the transverse frequencies.", "Each element's frequency in cm⁻¹, if one of its atoms moved in every primitive cell, all in step, with the other atoms held, as a root mean square over sites and directions: Na 126 and Br 67. The root mean square of all the frequencies at Γ, with the three acoustic ones as zero, is 101 cm⁻¹."]}, "run_times": {"this_calculation": ["VASP, vdW-DF3-opt2 forces in one displaced cell for Γ phonons, 2 runs (2 atoms, 6×6×6 k-mesh): 17 to 18 s each on 16 vCPUs (AMD EPYC)."]}}